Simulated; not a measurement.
{"property": "core-level binding energies and their shifts (XPS)", "surface": "bare AlN(10-10)", "series": ["Core levels after adsorption of compounds of Ru on bare AlN(10-10), changing the ligands", "Core levels after adsorption of the compounds MCp2 on bare AlN(10-10), changing the central atom M", "Core levels after adsorption of RuCp2 on the bare nonpolar faces of hexagonal semiconductors, changing the compound", "Core levels after adsorption of RuCp2 on AlN(10-10), changing how the surface is ended"], "slab": "The slab was cut from the bulk crystal, with 4 bilayers and a bare, relaxed back. The lowest 2 are held. Here its cell has 48 Al, 48 N, Ru, 10 C and 10 H in all, on 0.93 nm², which makes 1.08 of the added species per nm².", "definition": "A binding energy is the energy that takes one electron out of that atom's core shell, with the other electrons relaxed and the nuclei held, as in the main line of an X-ray photoelectron spectrum (XPS). It counts from the clean face's vacuum level, with the substrate's own lines held where they are on the clean face, as spectra are aligned in practice. A measured spectrum counts from the sample's Fermi level, and so lies several eV lower, so it's the distances between the lines here, the substrate's included, that compare with one. A shift is this line less the other, so that a positive one is a higher binding energy. Its initial-state part is the change in the depth of the shell's Kohn–Sham level without a hole, and its final-state part is the rest, which is negative where the hole is better screened. Satellites, multiplets and vibrations are left out.", "method": "Plane-wave PAW DFT in VASP 6.6.1, in r²SCAN, HSE06 and PBEsol, all on that one structure, with a cutoff of 450 eV, real-space projectors, Gaussian smearing of 0.05 eV, the Γ point, and the Coulomb kernel cut off across the vacuum. The PAW files are Al_GW, N_GW, Ru, C and H. Each energy is the difference of two self-consistent total energies, with and without the hole (ΔSCF). The hole is spherical and has no spin, and the rest of the core is frozen. The runs have no spin. The electron leaves the slab. Our own classical correction turns the thin slab, with a hole in every cell, into a thick solid with one hole. It treats the hole as a charge in a layered dielectric (after Komsa and Pasquarello, Phys. Rev. Lett. 110, 095505, 2013), whose permittivity is the slab's own answer to a field in r²SCAN. With a hole the bands' fillings are held, with few or no empty bands, so VASP's warnings of too few bands and of their order are expected. The energy is minimised until a step gains under 3 meV, or for at most 16 steps (twice, if those still gain over 30), in PBEsol from the ground state's orbitals, and then in each other functional from the last one's. That aims at the state which grows out of the ground state, though where the hole pulls an empty level down, electrons can drift into it. Charges are Bader's, from critic2, and count the hole's own. They're only a rough guide to a shift, since a hole makes its atom's basin swell, and the border between two atoms of one element moves easily. So a species' gain of Bader electrons overstates what the hole draws from the slab, most of all where its atom is bonded to the surface. A bond here is a distance within about 0.4 Å of the sum of two covalent radii.", "scale": "The calculation gives only differences, so each functional is made to match one measured line of each element, which no shift depends on: Ru 3d5/2 at 280 eV from the Fermi level in ruthenium (as given by the X-Ray Data Booklet), with HSE06 made to match r²SCAN on RuCp2 gas instead; C 1s at 290.84 eV in CH4 gas (as given by Wang and Chong, 2025); Al 2p3/2 at 72.7 eV from the Fermi level in aluminium (as given by Preobrajenski et al., 2021), with HSE06 made to match r²SCAN on AlCl3 gas instead; N 1s at 405.52 eV in NH3 gas (as given by Jana and Herbert, 2023). ", "known_errors": "Our lab check was on OH, water and small molecules on oxides, half of them on TiO₂. r²SCAN missed 14 measured shifts between two lines of one element in one sample by 0.30 eV on average, or 11% of their mean size (HSE06 by 0.31 eV and PBEsol by 0.29 eV), and by 1.1 at most, and had the right sign in 14 of the 14 of 0.2 eV or more. It missed 4 distances between lines of unlike elements by 0.34 eV on average, or 0.16% (HSE06 by 0.26 eV and PBEsol by 0.53 eV), and by 0.5 at most. That met our own marks. It had no case like this one, with such a species on this sort of substrate, so these values' errors may be larger. A transition metal's own line in a compound is less sure: r²SCAN missed 6 measured shifts of Ti, Cr, Fe and Co between gases by 0.45 eV on average, or 18% (HSE06 by 0.30 eV). The scale of Ru and Al is set in a metallic crystal, and carries over to other materials less well. On such scales r²SCAN's binding energies of gases were off from measurements by -0.1 to +0.1 eV for Sn, -1.2 to -0.3 eV for Ti, -1.1 to -0.3 eV for Cr, +0.3 to +0.4 eV for Fe and +0.2 to +0.9 eV for Co (at most 0.3%), and no other element was tested. A distance between such a line and another element's has that error too, and shifts between like compounds should be surer. On the molecules by which we chose the PAW files, r²SCAN's shifts differed on average from those of all-electron PySCF, whose whole core relaxes, by 0.34 eV for Ru (5%; 3 molecules; 0.07 eV in the final-state part alone), 0.05 eV for C (1%; 10 molecules; 0.03 eV in the final-state part alone), 0.15 eV for Al (6%; 6 molecules; 0.09 eV in the final-state part alone) and 0.04 eV for N (1%; 8 molecules; 0.02 eV in the final-state part alone). In tests on a few insulators and semiconductors, a line moved by 0.03 eV on average and 0.16 at most with the holes twice as far apart, at the same coverage (21 holes, in PBEsol); by 0.03 eV on average and 0.10 at most with a thicker slab (9 holes, in PBEsol); by 0.01 eV on average and 0.08 at most with a finer k-mesh (15 holes, in PBEsol); by 0.03 eV on average and 0.13 at most with a cutoff of 600 eV and exact projectors (9 holes, in r²SCAN). Between our thin slabs of one compound, the distance of the substrate's own lines from each other varies by up to about 0.4 eV (0.7 in SrTiO₃). No shift of a surface species from a free molecule was checked against measurements, and such a one also has the error of the face's vacuum level. The lines are for this coverage, and include the field of the species in the other cells. In three PBEsol tests outside metals, a quarter of the coverage moved a line by 0.14 to 0.37 eV, or 14 to 27% of the species' change to the vacuum level. A line also depends on its structure: bonds 0.02 Å shorter moved one molecule's Hf 4f by 0.22 eV.", "doubts_on_the_structure": ["It counts as whole, but has 5 Ru–C bonds stretched by over 18%, and so has gone part of the way to a reaction."], "substrate": {"about": "Its own lines are of a hole on one atom near the clean slab's middle, which is only 4 Å under its outermost atoms, moved by their initial-state shifts to the mean of that element's atoms there.", "binding_energy_eV": {"Al 2p3/2": {"r²SCAN": 77.53, "HSE06": 77.4, "PBEsol": 77.48}, "N 1s": {"r²SCAN": 401.11, "HSE06": 401.12, "PBEsol": 401.35}}, "electronic_permittivity_in_the_slab's_middle_in_r²SCAN": 4.3, "change_of_the_vacuum_level_from_the_clean_face's_in_r²SCAN_eV": -1.15}, "lines": [{"line": "Ru 3d5/2", "atom": "Ru1", "which_is": "Ru in RuCp2, bonded to 5 C, and to 2 N and 2 Al of the surface", "atoms_like_it_with_itself": 1, "bond_lengths_ang": {"C": [2.14, 2.14, 2.14, 2.17, 2.17], "surface N": [2.3, 2.3], "surface Al": [2.66, 2.66]}, "height_over_the_clean_face's_outermost_heavy_atom_ang": 1.7, "binding_energy_eV": {"r²SCAN": 286.14, "HSE06": 286.3, "PBEsol": 285.96}, "shifts": [{"from": "free RuCp2's Ru bonded to 10 C", "eV": {"r²SCAN": 0.37, "HSE06": 0.53, "PBEsol": 0.25}, "initial-state_part_in_r²SCAN_eV": 2.01, "final-state_part_in_r²SCAN_eV": -1.64}], "in_r²SCAN": {"bader_charge_without_and_with_the_hole_e": [0.57, 0.34], "species'_gain_of_bader_electrons_with_the_hole": 0.5, "correction_for_the_hole's_images_already_included_eV": 3.62}}, {"line": "C 1s", "atom": "C2", "which_is": "C in RuCp2, bonded to H and 2 C, and to Al of the surface", "atoms_like_it_with_itself": 2, "bond_lengths_ang": {"H": [1.09], "C": [1.41, 1.44], "surface Al": [2.31]}, "height_over_the_clean_face's_outermost_heavy_atom_ang": 2.3, "binding_energy_eV": {"r²SCAN": 289.46, "HSE06": 289.47, "PBEsol": 289.53}, "shifts": [{"from": "free RuCp2's C bonded to H, 2 C and Ru", "eV": {"r²SCAN": -0.62, "HSE06": -0.7, "PBEsol": -0.69}, "initial-state_part_in_r²SCAN_eV": 0.54, "final-state_part_in_r²SCAN_eV": -1.16}], "in_r²SCAN": {"bader_charge_without_and_with_the_hole_e": [-0.32, -1.37], "species'_gain_of_bader_electrons_with_the_hole": 0.2, "correction_for_the_hole's_images_already_included_eV": 3.68}}, {"line": "C 1s", "atom": "C3", "which_is": "C in RuCp2, bonded to H, 2 C and Ru", "atoms_like_it_with_itself": 5, "bond_lengths_ang": {"H": [1.08], "C": [1.43, 1.43], "Ru": [2.14]}, "height_over_the_clean_face's_outermost_heavy_atom_ang": 3.8, "binding_energy_eV": {"r²SCAN": 290.77, "HSE06": 290.97, "PBEsol": 290.77}, "shifts": [{"from": "free RuCp2's C bonded to H, 2 C and Ru", "eV": {"r²SCAN": 0.68, "HSE06": 0.8, "PBEsol": 0.55}, "initial-state_part_in_r²SCAN_eV": 1.91, "final-state_part_in_r²SCAN_eV": -1.23}], "in_r²SCAN": {"bader_charge_without_and_with_the_hole_e": [-0.05, -1.18], "species'_gain_of_bader_electrons_with_the_hole": 0.33, "range_of_the_like_atoms'_initial-state_shifts_from_this_one_eV": [-0.23, 0.0], "correction_for_the_hole's_images_already_included_eV": 3.8}}, {"line": "C 1s", "atom": "C4", "which_is": "C in RuCp2, bonded to H and 2 C", "atoms_like_it_with_itself": 3, "bond_lengths_ang": {"H": [1.08], "C": [1.4, 1.44]}, "height_over_the_clean_face's_outermost_heavy_atom_ang": 2.8, "binding_energy_eV": {"r²SCAN": 289.63, "HSE06": 289.69, "PBEsol": 289.69}, "shifts": [{"from": "free RuCp2's C bonded to H, 2 C and Ru", "eV": {"r²SCAN": -0.45, "HSE06": -0.48, "PBEsol": -0.53}, "initial-state_part_in_r²SCAN_eV": 0.92, "final-state_part_in_r²SCAN_eV": -1.37}], "in_r²SCAN": {"bader_charge_without_and_with_the_hole_e": [-0.15, -1.22], "species'_gain_of_bader_electrons_with_the_hole": 0.23, "range_of_the_like_atoms'_initial-state_shifts_from_this_one_eV": [-0.09, 0.0], "correction_for_the_hole's_images_already_included_eV": 3.73}}, {"line": "Al 2p3/2", "atom": "Al5", "which_is": "surface Al bonded to 3 N, and to Ru of the species", "atoms_like_it_with_itself": 2, "bond_lengths_ang": {"N": [1.81, 1.83, 1.84], "species Ru": [2.66]}, "height_over_the_clean_face's_outermost_heavy_atom_ang": -0.2, "binding_energy_eV": {"r²SCAN": 78.27, "HSE06": 78.24, "PBEsol": 78.16}, "shifts": [{"from": "the substrate's own line", "eV": {"r²SCAN": 0.74, "HSE06": 0.84, "PBEsol": 0.68}, "initial-state_part_in_r²SCAN_eV": 0.81, "final-state_part_in_r²SCAN_eV": -0.07}], "in_r²SCAN": {"bader_charge_without_and_with_the_hole_e": [2.37, 2.48], "correction_for_the_hole's_images_already_included_eV": 3.46}}, {"line": "N 1s", "atom": "N6", "which_is": "surface N bonded to 3 Al, and to Ru of the species", "atoms_like_it_with_itself": 2, "bond_lengths_ang": {"Al": [1.81, 1.85, 1.88], "species Ru": [2.3]}, "height_over_the_clean_face's_outermost_heavy_atom_ang": 0.0, "binding_energy_eV": {"r²SCAN": 400.79, "HSE06": 400.84, "PBEsol": 401.09}, "shifts": [{"from": "the substrate's own line", "eV": {"r²SCAN": -0.32, "HSE06": -0.28, "PBEsol": -0.26}, "initial-state_part_in_r²SCAN_eV": 0.01, "final-state_part_in_r²SCAN_eV": -0.33}], "in_r²SCAN": {"bader_charge_without_and_with_the_hole_e": [-2.17, -1.67], "correction_for_the_hole's_images_already_included_eV": 3.49}}, {"line": "Al 2p3/2", "atom": "Al7", "which_is": "surface Al bonded to 3 N, and to C of the species", "atoms_like_it_with_itself": 2, "bond_lengths_ang": {"N": [1.8, 1.87, 1.89], "species C": [2.31]}, "height_over_the_clean_face's_outermost_heavy_atom_ang": 0.0, "binding_energy_eV": {"r²SCAN": 77.93, "HSE06": 77.84, "PBEsol": 77.87}, "shifts": [{"from": "the substrate's own line", "eV": {"r²SCAN": 0.39, "HSE06": 0.44, "PBEsol": 0.38}, "initial-state_part_in_r²SCAN_eV": 0.49, "final-state_part_in_r²SCAN_eV": -0.1}], "in_r²SCAN": {"bader_charge_without_and_with_the_hole_e": [2.37, 2.49], "correction_for_the_hole's_images_already_included_eV": 3.47}}], "agreement_of_the_functionals": {"shifts_whose_sign_they_agree_on": 7, "shifts_whose_sign_they_disagree_on": 0, "their_mean_span": "0.14 eV, or 27% of the shifts' mean size"}, "clean_face's_top_atoms'_binding_energies_in_r²SCAN_eV": ["N bonded to 3 Al, 0.0 Å deep: 400.17", "Al bonded to 3 N, 0.2 Å deep: 78.31", "Al bonded to 4 N, 0.8 Å deep: 77.14", "N bonded to 4 Al, 0.8 Å deep: 401.69"], "structure": {"about": "In Å, with z along the outward normal. The atoms with lines are numbered, and the rest of the species and the slab's nearest atoms follow.", "cell_ang": [[10.556, 0.0, 0.0], [-4.685, 8.773, 0.0], [0.0, 0.0, 24.0]], "atoms": ["Ru1 0.00 0.00 0.00", "C2 -2.70 2.61 0.57", "C3 0.25 -0.46 2.08", "C4 -1.71 1.71 1.07", "Al5 1.86 -0.32 -1.87", "N6 0.98 1.25 -1.66", "Al7 -0.52 4.16 -1.69", "C 1.57 -1.39 0.44", "C 0.28 -2.07 0.44", "C -0.52 -1.50 1.48", "C 1.54 -0.39 1.48", "H 2.44 -1.77 -0.12", "H 0.11 -3.01 -0.11", "H -1.52 -1.80 1.76", "H -0.11 0.21 2.85", "H 2.35 0.27 1.75", "C -2.06 3.86 0.40", "C -0.67 3.70 0.57", "C -0.47 2.37 1.07", "H -2.55 4.77 0.12", "H 0.02 4.52 0.71", "H 0.46 2.04 1.51", "H -1.95 0.75 1.50", "H -3.77 2.49 0.71", "N -1.33 5.77 -1.74", "N 0.86 -1.62 -2.68", "N 3.58 -0.11 -2.51", "Al -0.63 1.17 -2.57", "N -1.51 2.82 -2.54", "Al 2.10 2.57 -2.39", "N 1.20 4.25 -2.46", "N -4.06 4.31 -1.74", "N -1.59 -0.12 -1.66", "Al -3.17 2.75 -1.69", "Al -0.78 -1.72 -1.87", "Al -2.94 5.50 -2.57", "Al -0.20 6.98 -2.47", "Al 0.55 -1.04 -4.42", "Al 3.29 0.43 -4.35", "Al -1.79 3.35 -4.35", "Al 0.93 4.80 -4.33", "N -0.34 0.63 -4.37", "N 2.38 2.09 -4.28", "Al -5.69 4.05 -2.47", "N 3.97 5.73 -2.51", "Al 2.25 5.64 -1.88", "Al 4.61 1.26 -1.88", "N 3.77 2.80 -1.65"]}, "run_times": ["the ground state of a slab in VASP, in PBEsol and then r²SCAN and then HSE06, with its answer to a field (117 atoms): 897 s on 16 vCPUs (AMD EPYC).", "a core hole of a slab in VASP, in PBEsol and then r²SCAN and then HSE06, 7 runs (117 atoms): 294 to 790 s each on 16 vCPUs (AMD EPYC, Intel Xeon)."]}